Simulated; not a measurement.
{"formula": "KNa4Br5", "space_group": "C2/m", "property": "electric field gradients and quadrupole couplings", "method": {"name": "r²SCAN+rVV10", "program": "dft", "known_error": "In our tests on 74 crystals, 83 quadrupole couplings of various elements lay typically 10% from the measured ones, and within 25% four times in five, though small ones can be far off."}, "notes": ["The gradients are for atoms at rest. Vzz is the tensor's principal value of largest size. A coupling is the size of eQVzz/h, for the isotope's tabulated quadrupole moment Q (Stone, IAEA, INDC(NDS)-0833, 2021). A site's number counts its element's sites in the structure's order.", "The remaining notes are on the crystal's structure and ground state.", "The gap of a halide in r²SCAN+rVV10 is typically 25 to 35% too narrow, by our tests."], "values": {"sites": {"K": {"Vzz_1e21_V_per_m2": 0.68, "asymmetry": 0.43, "isotope": "39K", "quadrupole_coupling_size_MHz": 0.998, "highest_NQR_line_MHz": 0.514}, "Na1": {"Vzz_1e21_V_per_m2": 0.26, "asymmetry": 0.31, "isotope": "23Na", "quadrupole_coupling_size_MHz": 0.659, "highest_NQR_line_MHz": 0.335}, "Na2": {"Vzz_1e21_V_per_m2": -0.158, "asymmetry": 0.49, "isotope": "23Na", "quadrupole_coupling_size_MHz": 0.398, "highest_NQR_line_MHz": 0.207}, "Br1": {"Vzz_1e21_V_per_m2": -0.46, "asymmetry": 0.43, "Vzz_axis": "at 78° to its shortest bond (to Na)", "isotope": "79Br", "quadrupole_coupling_size_MHz": 3.4, "highest_NQR_line_MHz": 1.75}, "Br2": {"Vzz_1e21_V_per_m2": -2.32, "asymmetry": 0.6, "Vzz_axis": "towards a neighbouring K", "isotope": "79Br", "quadrupole_coupling_size_MHz": 17.3, "highest_NQR_line_MHz": 9.18}, "Br3": {"Vzz_1e21_V_per_m2": 2.29, "asymmetry": 0.56, "Vzz_axis": "towards a neighbouring Na", "isotope": "79Br", "quadrupole_coupling_size_MHz": 17.1, "highest_NQR_line_MHz": 8.98}}}, "structure": {"cell": {"a": 14.152, "b": 4.249, "c": 10.49, "beta": 119.52}, "sites": [["K", "2a", 0, 0, 0], ["Na", "4i", 0.2017, 0, 0.7928], ["Na", "4i", 0.4036, 0, 0.5995], ["Br", "2c", 0, 0, 0.5], ["Br", "4i", 0.2055, 0, 0.3139], ["Br", "4i", 0.3905, 0, 0.111]], "relaxed_in": "r²SCAN+rVV10", "starting_structure": "a calculated one from the Alexandria database"}, "ground_state": {"method": "r²SCAN+rVV10", "program": "dft", "energy_above_hull_meV_per_atom": 14, "magnetic_order": "none"}, "notes_on_the_results": {"notes": ["By Löwdin's projections, Br1's p orbital along the axis of Vzz holds 1.92 electrons, and the two across it 1.92 each on average; Br2's p orbital along the axis of Vzz holds 1.92 electrons, and the two across it 1.92 each on average; Br3's p orbital along the axis of Vzz holds 1.92 electrons, and the two across it 1.92 each on average. These counts move charge from anions to cations, so they compare only between sites with like neighbours, and to about 0.03 electron. In our tests an imbalance of under 0.2 electron followed the gradient poorly."]}, "run_times": {"this_property": ["r²SCAN+rVV10 single point with electric field gradients (10 atoms, 144 k-points): 10 s on 16 vCPUs (Intel Xeon).", "r²SCAN+rVV10 single point (10 atoms, 144 k-points): 4 s on 16 vCPUs (AMD EPYC).", "Together these used 3.7 vCPU-minutes."]}}